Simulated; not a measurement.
{"material": "amorphous Sb₃₄Ge₃₁Te₃₅", "family": "infrared chalcogenide glasses", "design": {"base": "Ge", "second": "Te", "second_percent": 35, "third": "Sb", "third_percent": 34, "fourth": null, "fourth_percent": 0}, "nominal_atomic_percent": {"Ge": 31.0, "Sb": 34.0, "Te": 35.0}, "method": "One cell of this glass, which learned potentials quenched from the melt and DFT then relaxed. One cell's values scatter about the glass's. The melts were cooled under a load, which was chosen to bring six trial glasses near their measured densities. So fast a quench leaves more disorder than a real glass has, and the composition may really crystallise or unmix. VASP then calculated the cells in r²SCAN+rVV10 at one k-point, without spin. A cell counts as relaxed if no force is over 0.15 eV/Å. A learned potential proposes how the ions follow a strain or a field, and directions in which it slides are pinned. That can leave one cell's modulus a fifth too high. The moduli are Voigt's averages, an upper bound. Neighbours are counted within 0.4 Å of the sum of their covalent radii but not across four-membered rings, and their means are over the atoms. The mean bond length averages each kind of bond's median. The formation energy is from the elements' crystals and molecules, whose runs had their own cutoff and k-meshes, with no correction. The electrons' responses are plain r²SCAN's. The spectrum is of independent electrons on a finer mesh, with the empty bands raised by HSE06's shift. Tauc's line is fitted where α is 100,000 to 400,000 per cm. The index is at 1550 nm, from that spectrum alone. The index leaves out the defects' absorption, below the Tauc gap or under 0.25 eV in r²SCAN. A nearly gapless cell's index can be a fifth from the others'.", "check_against_measurements": {"summary": "Against measurements on chalcogenide films and glasses, this method's mean error, and its root-mean-square error in a change, were: density 3% low and 4% (32 cases, and 1 with no value); Young's modulus 14% low and 20% (32 cases); index 7% high and 11% (18 cases); dielectric constant κ 4% high and 24% (8 cases, and 2 with no value); Tauc gap 22% low and 29% (27 cases). Over amorphous materials of all sorts, they were 1% high and 2% for 50 bond lengths, and 1% high and 13% for 53 coordination numbers. Between like materials the Tauc gap did no better than predicting no change. There were too few cases to judge dielectric constant κ. No formation energy or thermal conductivity was compared.", "properties": {"density": {"bar": "met", "least_change_taken_as_resolved": "10%"}, "Young's modulus": {"bar": "missed, with an error in a change of 20%, against a bar of 13% and 44% for predicting no change", "least_change_taken_as_resolved": "22%"}, "refractive index": {"bar": "missed, with an error in a change of 11%, against a bar of 3.5% and 22% for predicting no change", "least_change_taken_as_resolved": "13%"}, "mean bond length": {"bar": "missed, with an error in a change of 2.7% among films, against a bar of 2% and 22% for predicting no change", "least_change_taken_as_resolved": "4%"}, "mean coordination number": {"bar": "missed, with an error in a change of 13% (15% among films), against a bar of 10% and 69% for predicting no change", "least_change_taken_as_resolved": "17%"}}, "failed": {"Tauc gap, between like materials": "an error in a change of 29%, against a bar of 9% and 24% for predicting no change"}}, "atoms_in_the_cell": {"Ge": 31, "Sb": 34, "Te": 35}, "density_g_per_cm3": 5.782, "youngs_modulus_gpa": 33.27, "mean_coordination": 3.04, "mean_bond_length_angstrom": 2.74, "formation_energy_ev_per_atom": 0.08, "refractive_index": 5.091, "bulk_modulus_gpa": 24.695, "shear_modulus_gpa": 13.042, "hse06_gap_between_levels_at_gamma_ev": 0.341, "failures": ["It gave no response to a field. Its gap in r²SCAN is under 0.25 eV, which is too narrow for a finite field."], "structure_from_the_learned_potential": {"cubic_cell_side_angstrom": 14.54, "positions_angstrom": {"Ge": [[12.034, 7.753, 11.622], [1.808, 11.379, 12.755], [4.867, 9.908, 3.179], [10.09, 3.296, 1.33], [7.349, 12.331, 2.574], [3.392, 8.156, 8.189], [2.869, 8.997, 4.248], [2.084, 11.218, 10.287], [13.467, 0.763, 2.214], [13.371, 1.467, 4.606], [2.508, 2.664, 10.725], [5.012, 4.616, 0.263], [13.02, 11.623, 10.742], [8.402, 10.884, 4.326], [8.788, 1.126, 0.956], [2.439, 1.753, 14.378], [13.828, 11.854, 1.021], [2.524, 7.976, 0.368], [0.919, 0.064, 0.856], [14.089, 14.29, 6.341], [3.086, 5.752, 13.782], [8.326, 3.608, 7.245], [11.09, 7.716, 0.843], [0.964, 9.111, 13.318], [3.93, 2.798, 1.474], [12.112, 0.173, 7.951], [9.566, 5.074, 3.121], [8.074, 4.508, 9.567], [1.374, 9.087, 9.256], [3.135, 6.724, 11.514], [10.623, 4.309, 6.291]], "Sb": [[1.679, 12.355, 2.125], [7.816, 1.046, 8.033], [6.599, 11.773, 12.55], [11.876, 13.183, 2.303], [8.428, 11.314, 0.312], [7.169, 7.834, 11.471], [13.089, 3.7, 10.825], [4.853, 9.373, 0.546], [3.135, 13.974, 7.006], [14.178, 9.873, 7.403], [7.856, 14.326, 12.073], [3.371, 3.182, 5.246], [5.7, 6.073, 2.342], [8.58, 10.332, 10.958], [6.964, 3.789, 3.532], [3.712, 12.029, 0.016], [4.836, 12.585, 3.382], [0.516, 7.5, 11.215], [0.971, 2.947, 7.074], [11.752, 8.393, 4.713], [14.146, 7.125, 6.34], [4.797, 10.312, 7.276], [9.927, 14.335, 6.511], [9.836, 11.277, 6.657], [9.535, 2.254, 10.093], [7.01, 3.605, 13.365], [11.238, 2.128, 12.513], [9.963, 4.561, 13.48], [6.379, 0.971, 14.275], [11.739, 6.75, 7.956], [13.389, 9.339, 0.418], [5.17, 1.489, 3.421], [4.038, 5.762, 9.172], [11.737, 2.811, 8.418]], "Te": [[0.376, 12.757, 9.111], [4.337, 12.201, 9.435], [2.182, 10.916, 5.885], [4.328, 9.021, 11.683], [3.158, 6.965, 5.825], [3.931, 1.812, 8.329], [1.197, 3.916, 13.487], [8.494, 14.529, 3.276], [9.571, 7.624, 6.32], [5.985, 3.373, 10.771], [8.334, 6.719, 1.28], [11.298, 9.966, 13.056], [9.782, 6.412, 10.618], [14.321, 13.18, 13.283], [10.357, 10.023, 2.766], [1.031, 8.171, 2.568], [2.405, 4.428, 2.818], [5.783, 13.418, 5.953], [13.952, 3.974, 4.947], [12.637, 2.798, 0.854], [12.535, 6.01, 13.739], [6.361, 4.817, 6.054], [9.979, 13.699, 14.01], [6.645, 7.069, 8.821], [10.705, 2.036, 4.737], [11.795, 9.578, 9.096], [7.626, 11.284, 8.442], [11.19, 13.452, 10.111], [12.899, 12.311, 4.866], [12.151, 6.257, 2.911], [0.728, 5.348, 8.55], [6.735, 8.886, 4.695], [2.187, 0.693, 4.425], [3.546, 0.649, 12.289], [0.147, 1.427, 10.472]]}}, "structure_relaxed_by_dft": {"cubic_cell_side_angstrom": 14.61, "positions_angstrom": {"Ge": [[12.072, 7.962, 11.596], [1.811, 11.434, 12.75], [4.888, 9.975, 3.166], [10.031, 3.404, 1.257], [7.422, 12.452, 2.64], [3.345, 8.146, 8.216], [2.91, 9.029, 4.287], [1.979, 11.307, 10.262], [13.451, 0.822, 2.048], [13.272, 1.646, 4.407], [2.567, 2.841, 10.876], [4.979, 4.647, 0.287], [13.038, 11.613, 10.841], [8.43, 11.0, 4.459], [8.789, 1.168, 1.115], [2.392, 1.844, 14.416], [13.964, 11.898, 0.879], [2.489, 8.112, 0.361], [0.872, 0.137, 0.796], [14.178, 14.499, 5.995], [3.134, 5.89, 13.853], [8.31, 3.5, 7.397], [10.866, 7.749, 0.829], [0.914, 9.216, 13.387], [3.843, 2.864, 1.516], [12.394, 14.454, 8.258], [9.445, 5.263, 3.0], [8.201, 4.407, 9.728], [1.324, 9.085, 9.351], [3.224, 6.829, 11.555], [10.694, 4.062, 6.731]], "Sb": [[1.681, 12.504, 2.065], [8.073, 0.873, 8.006], [6.67, 11.874, 12.605], [11.991, 13.2, 2.149], [8.42, 11.376, 0.324], [7.325, 7.877, 11.558], [13.139, 3.657, 10.976], [4.813, 9.502, 0.501], [3.243, 13.835, 7.227], [14.186, 9.856, 7.474], [7.83, 14.472, 12.211], [3.476, 2.872, 5.734], [5.329, 6.028, 2.523], [8.678, 10.469, 11.005], [6.916, 3.83, 3.502], [3.68, 12.14, 14.559], [4.865, 12.679, 3.412], [0.514, 7.506, 11.35], [0.796, 2.983, 7.052], [11.722, 8.44, 4.699], [14.129, 7.108, 6.39], [4.867, 10.227, 7.336], [10.286, 14.359, 6.465], [9.961, 11.414, 6.748], [9.673, 2.041, 10.132], [6.988, 3.562, 13.49], [11.34, 2.076, 12.698], [9.912, 4.582, 13.41], [6.349, 0.951, 14.537], [11.67, 6.382, 7.813], [13.38, 9.388, 0.366], [5.269, 1.49, 3.231], [4.159, 5.789, 9.235], [12.009, 2.512, 8.554]], "Te": [[0.317, 12.852, 8.95], [4.357, 12.152, 9.515], [2.259, 10.931, 5.955], [4.452, 9.113, 11.701], [3.046, 6.948, 5.852], [4.112, 1.634, 8.405], [1.259, 4.042, 13.391], [8.705, 14.583, 3.452], [9.581, 7.555, 6.254], [6.022, 3.321, 10.861], [8.331, 6.689, 0.923], [11.451, 10.256, 13.022], [9.958, 6.477, 10.696], [14.438, 13.262, 13.247], [10.328, 10.072, 2.836], [1.044, 8.359, 2.594], [2.74, 4.789, 2.989], [5.859, 13.324, 5.976], [14.298, 4.022, 4.697], [12.655, 2.919, 0.724], [12.432, 6.117, 13.766], [6.359, 4.694, 6.139], [9.92, 13.806, 14.15], [6.72, 7.044, 8.912], [10.706, 2.471, 4.606], [11.876, 9.726, 9.18], [7.73, 11.48, 8.505], [11.157, 13.483, 10.463], [13.177, 12.392, 4.599], [12.097, 6.337, 2.831], [0.546, 5.405, 8.524], [6.764, 8.944, 4.695], [2.09, 0.531, 4.65], [3.641, 0.757, 12.351], [0.267, 1.466, 10.792]]}}, "run_times": ["melt and quench on a learned NEP in LAMMPS, and an anneal on PET-MAD-S 1.6, 6 runs (100 atoms): 921 to 1,189 s each on 4 vCPUs (AMD EPYC, Intel Xeon).", "r²SCAN+rVV10 relaxation in VASP, 6 runs (100 atoms): 554 to 1,328 s each on 16 vCPUs (AMD EPYC).", "r²SCAN response to a field in VASP, with no result, 3 runs: 68 to 131 s each on 16 vCPUs (AMD EPYC).", "r²SCAN+rVV10 elastic constants in VASP, 6 runs (100 atoms): 734 to 1,619 s each on 16 vCPUs (AMD EPYC, Intel Xeon).", "HSE06 levels in VASP, 4 runs (100 atoms): 145 to 278 s each on 16 vCPUs (AMD EPYC, Intel Xeon).", "r²SCAN optical spectrum in VASP, 4 runs (100 atoms): 403 to 649 s each on 16 vCPUs (AMD EPYC).", "r²SCAN response to a field in VASP (100 atoms): 5,338 s on 16 vCPUs (AMD EPYC)."]}